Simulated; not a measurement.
{"formula": "Tl2InAlTe4", "space_group": "C2", "property": "relaxed structure and formation energy", "method": {"name": "r²SCAN+rVV10", "program": "our DFT code"}, "notes": ["A learned potential took the relaxation's first steps, and DFT finished it. No distortion of lower symmetry was looked for, except any that an order of spins or orbitals brings, so the crystal may be unstable against one.", "The values with spin–orbit coupling rest on a further run, with no atom moved. All the others leave it out. In our tests on six compounds, our DFT code and VASP differed by 0.01 eV per atom on average in the coupling's effect on the formation energy.", "The hull is built from a list of measured and predicted phases of these elements, in the same method. Most of those were relaxed by a learned potential and then loosely by DFT, which in a few left the potential's cell as it was.", "Without spin–orbit coupling, which lowers free atoms of Tl, Pb, Bi and Po, the cohesive energy is too high.", "A label such as Tl1 counts that element's sites, in the structure's order.", "The formation energy is relative to hcp Tl, fcc In, fcc Al and trigonal Te.", "Our list of phases has no other structure of this formula, so none was compared.", "The gap in r²SCAN+rVV10 is typically 20 to 30% too narrow, by our tests.", "With spin–orbit coupling a gap in r²SCAN+rVV10 is usually too narrow, so it needn't be nearer the real one than the gap without."], "structure": {"cell": {"a": 9.662, "b": 10.08, "c": 7.509, "beta": 129.27}, "sites": [["Tl", "2a", 0, 0, 0], ["Tl", "2b", 0, 0.2535, 0.5], ["In", "2a", 0, 0.4201, 0], ["Al", "2b", 0, 0.67, 0.5], ["Te", "4c", 0.1994, 0.5339, 0.4401], ["Te", "4c", 0.2153, 0.774, 0.916]], "relaxed_in": "r²SCAN+rVV10", "before_relaxation": {"source": "a calculated one from the Alexandria database", "space_group": "C2", "cell": {"a": 9.916, "b": 10.301, "c": 7.651, "beta": 129.88}, "sites": [["Tl", "2a", 0, 0, 0], ["Tl", "2b", 0, 0.258, 0.5], ["In", "2a", 0, 0.4233, 0], ["Al", "2b", 0, 0.6735, 0.5], ["Te", "4c", 0.1944, 0.541, 0.4379], ["Te", "4c", 0.2178, 0.7791, 0.9129]]}}, "values": {"formation_energy_eV_per_atom": -0.434, "energy_above_hull_meV_per_atom": 79, "cohesive_energy_eV_per_atom": 3.07, "band_gap_eV": 1.29, "gap_is_direct": false, "least_direct_gap_eV": 1.61, "density_g_per_cm3": 6.22, "volume_Å3_per_atom": 35.39, "magnetic_order": "none", "formation_energy_with_spin_orbit_eV_per_atom": -0.397, "band_gap_with_spin_orbit_eV": 1.12, "least_direct_gap_with_spin_orbit_eV": 1.42, "dimensions_of_bonding": 3, "is_polar": true, "nearest_neighbours_Å": {"Al–Te": 2.63, "In–Te": 2.81, "Tl–Te": 3.28}, "neighbours": {"Tl1": "6 Te (2 at 3.28, 2 at 3.40 and 2 at 3.66 Å) [TlTe₆ octahedron, uneven bonds, angles 75 to 99°]", "Tl2": "6 Te (2 at 3.40, 2 at 3.45 and 2 at 3.61 Å) [TlTe₆ octahedron, angles 77 to 100°]", "In": "4 Te (2 at 2.81 and 2 at 2.82 Å) [InTe₄, with angles of 96, 109, 117 and 132°]", "Al": "4 Te (2 at 2.63 and 2 at 2.64 Å) [AlTe₄, with angles of 97, 107, 117 and 133°]", "Te1": "1 Al at 2.63 Å, 1 In at 2.81 Å (Al–Te–In 113°) and 3 Tl (1 at 3.28, 1 at 3.45 and 1 at 3.61 Å)", "Te2": "1 Al at 2.64 Å, 1 In at 2.82 Å (Al–Te–In 114°) and 3 Tl (2 at 3.40 and 1 at 3.66 Å)"}, "lowest_mixture_of_other_formulas": [{"formula": "TlAlTe2", "space_group": "I4/mcm", "share_of_atoms": 0.5, "formation_energy_eV_per_atom": -0.55, "structure_is_by_analogy": true}, {"formula": "TlInTe2", "space_group": "I4/mcm", "share_of_atoms": 0.5, "formation_energy_eV_per_atom": -0.476, "structure_is_from": "the Materials Project"}], "energy_above_that_mixture_meV_per_atom": 79}, "notes_on_the_results": {"notes": ["Through its 6 Te, Tl1 shares edges with 4 Tl, 1 In and 2 Al, and corners with 4 Tl (Tl–Te–Tl 163°), 4 In and 2 Al. Through its 6 Te, Tl2 shares edges with 4 Tl, 2 In and 1 Al, and corners with 4 Tl (Tl–Te–Tl 164°), 2 In and 4 Al. Through its 4 Te, In shares edges with 3 Tl, and corners with 6 Tl and 4 Al. Through its 4 Te, Al shares edges with 3 Tl, and corners with 6 Tl and 4 In.", "No moments survive from a start with parallel spins.", "The band gap is indirect, from a point near k = (0, 0.61, 0) to a point near k = (0.03, 0.29, −0.29). The least direct gap lies at a point near k = (0.18, 0.76, −0.32). Here k is in the reciprocal axes of the conventional cell."], "on_the_method": {"known_error": "On compounds with a large volume per atom in our tests, it missed measured formation enthalpies by 0.06 eV per atom and volumes by 1.7% on average. Its competing phases and elements may have used any of our builds. Put on one zero, their energies agreed within 0.13 meV per atom in nine of ten, but about one magnetic run in fifty ended in another state."}}, "run_times": {"relaxation_and_ground_state": ["The learned potential PET-MAD, first guess at the structure, which DFT may not use (8 atoms): 11 s on 4 vCPUs (AMD EPYC).", "Our DFT code, r²SCAN+rVV10 single point, 2 runs (8 atoms): 6 s (3×3×3 k-mesh) and 42 s (32 k-points, spin-polarised) on 4 vCPUs (Intel Xeon).", "Our DFT code, r²SCAN+rVV10 relaxation (8 atoms, 32 k-points, 9 steps): 71 s on 4 vCPUs (Intel Xeon).", "Our DFT code, r²SCAN+rVV10 relaxation (8 atoms, 128 k-points, 8 steps): 13 s on 16 vCPUs (AMD EPYC).", "Our DFT code, r²SCAN+rVV10 single point with band energies, 2 runs (8 atoms, 32 k-points): 6 s (bands at 71 k-points) and 16 s (bands at 65 k-points) on 16 vCPUs.", "Our DFT code, r²SCAN+rVV10 single point with band energies, 3 runs (8 atoms, 32 k-points): from 19 s (bands at 30 k-points) to 31 s (bands at 58 k-points) on 4 vCPUs (Intel Xeon), summing to 69 s.", "Our DFT code, r²SCAN+rVV10+SOC single point with band energies, 2 runs (8 atoms, 3×3×3 k-mesh): 17 s (with a search for the band edges over many further k-points) and 20 s (bands at 14 k-points) on 16 vCPUs (Intel Xeon).", "Together these used 32 vCPU-minutes."]}}